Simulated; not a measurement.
{"formula": "Y12Zn6Sn", "space_group": "Im-3", "property": "optical response and colour of a metal", "method": {"name": "r²SCAN", "program": "dft", "known_error": "In our tests on 21 metals, its reflectance near 633 nm missed the measured one by 4 percentage points in the median, but by 19 to 28 in copper, TiN and AuAl₂, and in an earlier test by 38 in VN."}, "notes": ["The spectrum is that of independent particles, without local fields or spin–orbit coupling. The free electrons' damping isn't calculated, but taken as 0.1 eV. The transitions between bands are smeared by 0.1 eV, and their lifetimes, which would smooth peaks and dips, are left out.", "A reflectance is a flat surface's at normal incidence, and the colour is that of its mirror reflection in daylight. They and ε are means over polarisations. The film is free-standing and has that mean ε, and the sunlight is AM1.5G. The sphere is far smaller than the wavelength, and a value for a range is a mean over photon energy.", "The lowest plasmon is taken as the first energy at which ε₁ rises through zero with an ε₂ under 2, or under 5 if that zero is sharp. The strongest peak of energy loss can lie far higher. Over 8 eV ε₁ often grazes zero, so the plasmon can be many eV wide, and another zero could have counted. Its energy hasn't been tested against measurement."], "structure": {"cell": {"a": 10.03}, "sites": [["Y", "24g", 0, 0.1912, 0.2941], ["Zn", "12e", 0.1217, 0, 0.5], ["Sn", "2a", 0, 0, 0]], "relaxed_in": "r²SCAN", "starting_structure": "a calculated one from the Alexandria database"}, "values": {"unscreened_plasma_energy_of_free_electrons_eV": 1.48, "lowest_plasmon_eV": 12.7, "interband_onset_eV": null, "reflectance_percent": {"450 nm": 53, "550 nm": 59, "633 nm": 58, "650 nm": 57}, "permittivity_at_633_nm": {"ε1": -3.4, "ε2": 21}, "interband_ε2": {"0.5 eV": 68, "0.75 eV": 55, "1 eV": 37, "1.25 eV": 23, "1.5 eV": 20, "2 eV": 21, "3 eV": 7.5, "5 eV": 4.8}, "plasmonic_quality_−ε1/ε2_at_633_nm": 0.16, "colour_CIELAB": {"L*": 81, "a*": 0, "b*": 6, "C*": 6}, "sunlight_absorbed_by_an_opaque_piece_percent": 42, "daylight_through_a_10_nm_film_percent": 28, "absorption_of_a_small_sphere_in_water_um2_per_um3": {"400 to 700 nm": 23, "700 to 1350 nm": 6.0}, "mean_interband_ε2_from_800_to_2500_nm": 38}, "ground_state": {"method": "r²SCAN", "program": "dft", "energy_above_hull_meV_per_atom": 77, "magnetic_order": "none"}, "notes_on_the_results": {"notes": ["The mean ε₁ first rises through zero at 1.48 eV, but with an ε₂ of 20 that is too damped to count as a plasmon. The lowest zero that is sharp, or has little loss, is the plasmon at 12.70 eV.", "Up to 8 eV, the mean ε₂ of the transitions between bands has a local peak of 5.2 at 6.6 eV. It is already over 1 at 0.3 eV, the lowest energy that is looked at, so no onset is given. A clear window, in which it stays under 1 just above the plasmon, is looked for only where the plasmon lies under 5 eV.", "The absorption of a small sphere of it in water has no strong, clear peak between 0.5 and 5 eV, but rises to 91 μm² per μm³ by 5 eV. The sphere's plasmon needs ε₁ near −3.5 and a small ε₂."]}, "run_times": {"this_property": ["r²SCAN single point with independent-particle optics (19 atoms, 5×5×5 k-mesh, 307 bands, k·p interpolation between the k-points): 3.2 min on 4 vCPUs (Intel Xeon)."]}}